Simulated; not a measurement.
{"formula": "Li3Mg2RhO6", "space_group": "C2/m", "property": "orbital make-up of the electronic states", "method": {"name": "r²SCAN, with Löwdin's projections of the states", "program": "our DFT code", "known_error": "In our tests on 61 crystals, our DFT code and VASP agreed within 0.05 eV on a centre and 1 point on a share nine times in ten, but another choice of orbitals often changes a share by 10 to 60% of itself, and typically moves a centre by 0.1 eV, or by 0.3 for an early metal's d and 0.7 for a metal's p."}, "notes": ["Our DFT code projects the states on free atoms' orbitals, made orthogonal by Löwdin's method, and our own script averages over energy, so counts and shares are approximate.", "A shell's centre is the mean energy of the middle 80% of its filled states, over all its element's atoms, and its marks are the means around their 10% and 90% points. Its count includes its share of the bonds, so a formally empty shell has one too.", "What a shell has below the lowest energy that is counted, as in the 2s bands of N, O and F, is left out, so its count can be short.", "Energies are from the valence-band top, and states are counted down to −12 eV. A shell may have gaps between its marks, so its centre is a mean and needn't be a level. Weight in a distant band can pull a mark far out, and the centre too.", "The shares of the highest filled and the lowest empty state are means over any states that are degenerate with them. Those within 0.3 eV can differ, since a flatter band nearby can outweigh that state.", "The rest of the states lies in shells that aren't named, such as most elements' outer s, or in no orbital, as between the atoms. Most metals' empty p shells aren't projected on, so their neighbours' counts and shares take in part of that weight.", "The remaining notes are on the crystal's structure and ground state.", "r²SCAN can choose the wrong magnetic order, or give one to a crystal that really has none."], "caution": "The crystal's structure or ground state is in some doubt; see the notes after the results.", "structure": {"cell": {"a": 5.105, "b": 8.886, "c": 5.078, "beta": 109.34}, "sites": [["Li", "2a", 0, 0, 0], ["Li", "4g", 0, 0.335, 0], ["Mg", "4h", 0, 0.1684, 0.5], ["Rh", "2d", 0, 0.5, 0.5], ["O", "4i", 0.26, 0, 0.7271], ["O", "8j", 0.2372, 0.3398, 0.7339]], "relaxed_in": "r²SCAN", "starting_structure": "a calculated one from the Open Quantum Materials Database"}, "values": {"filled_shells": {"Rh 4d": {"electrons_per_atom": 6.7, "centre_eV": -4.32, "lower_mark_eV": -6.2, "upper_mark_eV": -0.5}, "O 2p": {"electrons_per_atom": 5.2, "centre_eV": -2.89, "lower_mark_eV": -5.5, "upper_mark_eV": -1.2}}, "shares_within_0.3_eV_of_the_valence_band_top_percent": {"Rh 4d": 52, "O 2p": 44, "the rest": 5}, "shares_within_0.3_eV_of_the_conduction_band_bottom_percent": {"Rh 4d": 51, "O 2p": 45, "the rest": 3}, "shares_of_the_highest_filled_state_percent": {"O 2p": 51, "Rh 4d": 46, "the rest": 3}, "shares_of_the_lowest_empty_state_percent": {"Rh 4d": 59, "O 2p": 36, "the rest": 5}}, "ground_state": {"method": "r²SCAN", "program": "our DFT code", "energy_above_hull_meV_per_atom": 12, "magnetic_order": "antiferromagnetic"}, "notes_on_the_results": {"notes": ["The remaining notes are on the crystal's structure and ground state.", "Without a U, the gap in r²SCAN of a compound with moments on an open d shell can be several times too narrow.", "The ground state leaves out spin–orbit coupling, which is strong on Rh, and can change or remove the moments, and with them the order and any gap."]}, "run_times": {"this_property": ["Our DFT code, r²SCAN single point with density of states (24 atoms, 256 k-points, 1,014-point k-mesh for the density of states, spin-polarised): 36 s on 16 vCPUs (AMD EPYC)."]}}